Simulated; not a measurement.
{"formula": "La2NiIr4Ge3", "space_group": "P-4m2", "property": "magnetic ground state among collinear orders", "method": {"name": "r²SCAN", "program": "dft", "known_error": "On metals of V to Ni other than oxides and halides in our tests, it told rightly whether a magnet has a net moment or is an antiferromagnet in 82 of 96, made strong magnets' net moments 14% too large on average, and gave moments to 13 of 22 that have no magnetic order. Its competing phases and elements may have used any of our builds. Put on one zero, their energies agreed within 0.13 meV per atom in nine of ten, but about one magnetic run in fifty ended in another state."}, "notes": ["The moments are spins alone, and a site's is that within a sphere whose radius is about 0.4 of its atom's shortest bond.", "A label such as Ir3 counts that element's sites, in the structure's order.", "The values with spin–orbit coupling rest on a further run, with no atom moved and the spins started along c. All the others leave it out.", "Plain r²SCAN's moments in the antiferromagnetic metals that we tested were about right where the measured ones are large, but 1 to 2 μB too high where those are about 2 μB or less. Plain r²SCAN also gives moments, small or large, to many metals that have no magnetic order."], "caution": "Some of these results are doubtful; see the notes after them.", "structure": {"cell": {"a": 4.22, "c": 10.278}, "sites": [["La", "2g", 0, 0.5, 0.243], ["Ni", "1a", 0, 0, 0], ["Ir", "1c", 0.5, 0.5, 0.5], ["Ir", "1d", 0, 0, 0.5], ["Ir", "2g", 0, 0.5, 0.8706], ["Ge", "1b", 0.5, 0.5, 0], ["Ge", "2g", 0, 0.5, 0.6293]], "relaxed_in": "r²SCAN", "starting_structure": "a calculated one from the Alexandria database"}, "values": {"magnetic_order": "antiferromagnetic", "kind_of_order_is_decided_in_this_method": false, "net_moment_μB_per_formula_unit": 0.0, "site_moments_μB": {"Ni": [0.54, -0.54], "Ir3": [0.09, -0.09]}, "with_spin_orbit": {"sizes_of_spin_moments_μB": {"Ni": 0.51}}, "without_it_on_the_same_k_points": {"sizes_of_spin_moments_μB": {"Ni": 0.55}}, "list_of_orders": [{"order": "spins opposed in none of the Ni–Ni pairs at 4.22 Å and half at 10.28 Å", "energy_meV_per_magnetic_atom": -2.6}, {"order": "the ground state's order (spins opposed in none of the Ni–Ni pairs at 4.22 Å and all at 10.28 Å)", "energy_meV_per_magnetic_atom": -0.8}, {"order": "parallel spins", "energy_meV_per_magnetic_atom": 0}, {"order": "spins opposed in half of the Ni–Ni pairs at 4.22 Å and half at 10.28 Å (0.3 μB on Ni)", "energy_meV_per_magnetic_atom": 7.1}]}, "ground_state": {"method": "r²SCAN", "program": "dft", "energy_above_hull_meV_per_atom": 28}, "notes_on_the_results": {"notes": ["By their coarse meshes of k-points, the list's energies can be several meV off.", "The magnetic order is undecided, since the lowest states are too close to rank with confidence. One of them has a net moment of 0.6 μB per formula unit, and the values are for another. Spins are parallel out to 9.44 Å, and opposed in all of the Ni–Ni pairs at 10.28 Å and in all at 11.11 Å. The spins form alternating (001) layers, 10.3 Å apart.", "This is the lowest state found from nine collinear starts. The list's distances and energies, per Ni, are from rougher runs with fewer k-points, on the structure relaxed from parallel spins. With the full k-points, and relaxed only where that promised a gain, this state lies 3.7 meV per Ni below parallel spins. Relaxing this order promised next to no gain, so its structure is the one to which the parallel start relaxed. The order that is lowest in the list ends 1.8 meV per Ni above this one. The list leaves out further states, from +9.7 up."]}}